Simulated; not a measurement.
{"formula": "LaCoGe3", "space_group": "I4mm", "property": "sound speeds, the Debye temperature, and rough estimates of the thermal conductivity", "method": {"name": "Christoffel's equation for sound, starting from the crystal as relaxed in BEEF-vdW", "program": "VASP 6.6.1", "run_in": "BEEF-vdW", "by_quantity": ["Debye temperature, longitudinal speed of sound, transverse speed of sound: BEEF-vdW, from the elastic constants"], "in_general": "The elastic constants, from strained cells in the ground state's own method, give the speeds and the Debye temperature. Cahill's model gives the conductivity of a glass, and Slack's formula a rough one for the crystal, with no scattering calculated and the anharmonicity guessed from Poisson's ratio. In our test on 51 measured crystals, with r²SCAN's elastic constants, Slack's was typically off by a factor of 2.6, either way. The ground state's own program gives the stresses. Our own scripts fit the elastic constants to them, and apply the published formulas."}, "values": {"longitudinal_sound_speed_of_a_polycrystal_in_km/s": 4.7, "shear_sound_speed_of_a_polycrystal_in_km/s": 2.69, "Debye_mean_of_the_sound_speeds_in_km/s": 2.98, "highest_sound_speed_in_any_direction_in_km/s": 4.8, "lowest_sound_speed_in_any_direction_in_km/s": 2.56, "acoustic_impedance_of_a_polycrystal_in_MRayl": 33.9, "Debye_temperature_from_the_elastic_constants_in_K": 332, "least_lattice_thermal_conductivity_at_300_K_by_Cahill's_model_in_W/(m_K)": 0.72, "lattice_thermal_conductivity_at_300_K_by_Slack's_formula_in_W/(m_K)": null}, "structure": {"cell": {"a": 4.386, "c": 9.958}, "sites": [["La", "2a", 0, 0, 0], ["Co", "2a", 0, 0, 0.3348], ["Ge", "2a", 0, 0, 0.5677], ["Ge", "4b", 0, 0.5, 0.2419]], "relaxed_in": "BEEF-vdW", "starting_structure": "a measured one from the Crystallography Open Database"}, "notes_on_the_results": {"notes": ["Sound, from the elastic constants by VASP's BEEF-vdW: in a polycrystal 4.70 km/s lengthwise and 2.69 in shear, from a bulk modulus of 89.8 GPa, a shear modulus of 51.9 GPa and a density of 7.21 g/cm³. Its acoustic impedance is 33.9 MRayl.", "The three waves' speeds in km/s are 4.80, 2.82 and 2.56 along a; 4.63, 2.56 and 2.56 along c. Over all directions they range from 2.56 to 4.80.", "Debye temperature: 332 K, from a mean speed of 2.98 km/s, which is over the single crystal's directions and weights the slowest waves most.", "Cahill's model gives 0.72 W/(m K) at 300 K for the conductivity that its lattice would have as a glass, which is roughly the least that it could have.", "In BEEF-vdW it is a metal, whose electrons carry and scatter heat, so Slack's estimate is left out."]}, "run_times": {"this_calculation": ["The learned potential PET-OMat, finite-difference Hessian to precondition DFT's relaxation, 4 runs (5 atoms): 8 s each on 4 vCPUs (Intel Xeon), summing to 32 s.", "VASP, BEEF-vdW relaxation in a fixed cell for the elastic constants, 4 runs (5 atoms, 16×16×16 k-mesh, 3 steps): 11 to 49 min each on 16 vCPUs, summing to 2.0 h.", "Together these used 33 vCPU-hours."]}}